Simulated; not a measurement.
{"formula": "Ba8Ag2P", "space_group": "C2/m", "property": "a calculation that gave no result", "of": {"calculation": "small strains"}, "method": {"name": "small strains, for the crystal as relaxed in r²SCAN", "program": "The DFT code for the ground state"}, "notes": ["The remaining notes are on the crystal's structure and ground state.", "r²SCAN can give a metal moments that are too large, or that the real one lacks, and can choose the wrong order."], "structure": {"cell": {"a": 21.832, "b": 4.458, "c": 11.767, "beta": 93.14}, "sites": [["Ba", "4i", 0.0976, 0, 0.5437], ["Ba", "4i", 0.1448, 0, 0.9681], ["Ba", "4i", 0.2709, 0, 0.6923], ["Ba", "4i", 0.4842, 0, 0.8115], ["Ag", "4i", 0.3468, 0, 0.2553], ["P", "2a", 0, 0, 0]], "relaxed_in": "r²SCAN", "starting_structure": "a calculated one from the Alexandria database"}, "ground_state": {"method": "r²SCAN", "program": "dft", "energy_above_hull_meV_per_atom": 26, "magnetic_order": "antiferromagnetic"}, "notes_on_the_results": {"notes": ["A strained cell's electrons did not reach self-consistency."]}, "run_times": {"this_calculation": ["r²SCAN relaxation in a fixed cell for the elastic constants, 6 runs (11 atoms, 605 k-points, spin-polarised): from 4.4 min (4 steps) to 22 min (8 steps) on 16 vCPUs (AMD EPYC), summing to 68 min.", "r²SCAN relaxation in a fixed cell for the elastic constants, with its SCF unconverged, 4 runs (11 atoms, 605 k-points, spin-polarised): 25 to 63 min each on 16 vCPUs (AMD EPYC), summing to 2.8 h.", "Together these used 64 vCPU-hours."]}}